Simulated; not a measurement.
{"title": "SiH₂Cl₂(g) → SiHCl₂* + H*, at neighbouring atoms of two dimers in one row (bare Si and bare Si) on otherwise H-covered Si(001)-2×1", "sort": "dissociative adsorption", "process": "epitaxy on Si from the vapour, or its doping, pretreatment or contamination", "equation": "SiH₂Cl₂(g) → SiHCl₂* + H*", "surface": "H-covered Si(001)-2×1: rows of dimers, eight to a cell. Each dangling bond bears H, except at the reacting site. The site is neighbouring atoms of two dimers in one row (Si and Si), which are bare. What it costs to uncover a site isn't counted. In the equation, * marks a group on the surface.", "molecules": ["dichlorosilane"], "series": [{"series": "dissociative adsorption, as the cover of the other sites changes (reaction: SiH₂Cl₂(g) → SiHCl₂* + H*; crystal: Si; face: (001)-2×1; at neighbouring atoms of two dimers in one row (bare Si and bare Si))", "what_changes": "the cover of the other sites", "here": "H"}, {"series": "dissociative adsorption, as the site changes (reaction: SiH₂Cl₂(g) → SiHCl₂* + H*; crystal: Si; face: (001)-2×1; cover of the other sites: H)", "what_changes": "the site", "here": "at neighbouring atoms of two dimers in one row (bare Si and bare Si)"}, {"series": "dissociative adsorption, as the reaction changes (crystal: Si; face: (001)-2×1; cover of the other sites: H; at neighbouring atoms of two dimers in one row (bare Si and bare Si))", "what_changes": "the reaction", "here": "SiH₂Cl₂(g) → SiHCl₂* + H*"}], "method": {"slab": "The slab has 7 atomic layers, and was built at the bulk's r²SCAN+rVV10 lattice constants. Its lowest two layers are held, as is the underside's ending of H. The top's reconstruction and cover were chosen, and weren't tested against others. For this record DFT relaxed all but the 64 held atoms of the slab's 158 (Si₁₁₂H₄₆), in a periodic cell of 15.37 by 15.37 Å at 90° (2.36 nm²) that is 27.5 Å high.", "dft": "Plane-wave PAW DFT in our DFT code, with a cutoff of 510 eV (around which the plane waves fade out), the single k-point (0.25, 0.25), Gaussian smearing of 0.02 eV and a dipole correction. Each gas is one molecule in a box, at the same cutoff. Structures were converged on r²SCAN+rVV10's own forces, to 0.03 eV/Å unless a doubt says otherwise, by our optimiser, in which a learned potential only chooses the next point. Each energy is then a single point with a search for lower electronic states, magnetic ones included. The values in HSE06-D3(BJ), rev-vdW-DF2 and RPBE are such single points on r²SCAN+rVV10's structures, and not those methods' own minima or saddles. RPBE has no dispersion term, so can put a state that dispersion binds, as it does a large adsorbed molecule, far too high.", "search": "Paths were searched with the potential PET-MAD (PET-MAD-S 1.6, learned from r²SCAN without spin), with D3(BJ) added. From 2 choices of reacting atoms it relaxed 100 poses with the bonds half made, tried to climb from 6 of them to saddles, and drove the bonds from 10 other starts, and found 10 paths, repeats included. One of the lowest paths was then tried in DFT. Each saddle has a negative curvature in DFT, and was followed down on both sides. A lower path, or another reaction altogether, may exist. Any barrier between the gas and the path's start wasn't searched for in DFT.", "zero_point_terms": "They are harmonic, from the vibrations of 14 atoms at and around the reacting bonds, with all the others held. Each is for r²SCAN+rVV10's own states, and needn't suit a method whose value is between others."}, "known_errors": ["This sort of step missed our check against measurements. Against 3 measured activation energies of hydrides' and HCl's sticking on Si(001) and Ge(001), with zero-point terms added and the lowest of our mechanisms for each, r²SCAN+rVV10 was off by 0.33 eV on average (98% of their mean size), and too low in each. On the same structures the error was 0.26 eV (77%) in HSE06-D3(BJ), 0.21 eV (62%) in rev-vdW-DF2, 0.19 eV (57%) in RPBE. An apparent activation energy of sticking is only a rough measure of the saddle's energy from the gas.", "In 94 random steps of this kind, a second search with two to four times the tries found a path more than 0.1 eV lower, or one with no barrier, in 6, where barriers averaged 1.0 eV. Six slower ones hadn't ended, and neither search can find a mechanism that wasn't among its routes.", "On our structures, mostly of non-metals, VASP's single points repeated 133 of r²SCAN+rVV10's barriers to 0.008 eV on average (1% of their mean size), and 159 reaction energies to 0.012 eV (1%). A finer k-mesh moved such values by under 0.01 eV on average (under 1%), and by 0.17 eV at most.", "Energies are electronic ones, extrapolated to no smearing, with no zero-point, thermal or entropy terms and no spin–orbit coupling. They hold for this slab and coverage, and the slab's size wasn't varied for this case."], "doubts": ["Some of these results are doubtful; see the notes after them."], "reacting_bonds": {"site_and_mechanism": "SiHCl₂ goes to a surface Si atom and H to the other", "bonds_to_form": ["Si159–Si11", "H162–Si15"], "bonds_to_break": ["Si159–H162"]}, "outcome": "One saddle was found on the path.", "values": [{"quantity": "barrier", "definition": "The energy of the saddle less that of the adsorbed complex. The path itself starts 0.04 eV above the latter, and no barrier between those two was calculated.", "eV": {"r²SCAN+rVV10": 0.12, "HSE06-D3(BJ)": 0.14, "rev-vdW-DF2": 0.02, "RPBE": 0.09}, "agreement": "The slab's 3 methods with dispersion span 0.12 eV, or 100% of r²SCAN+rVV10's value.", "zero_point_term_to_add_eV": {"r²SCAN+rVV10": -0.05}}, {"quantity": "saddle's energy from the gas", "definition": "The energy of the saddle less that of the reactants apart. It's negative where the saddle lies below the gas's level.", "eV": {"r²SCAN+rVV10": -0.26, "HSE06-D3(BJ)": -0.44, "rev-vdW-DF2": -0.45, "RPBE": 0.19}, "agreement": "The slab's 3 methods with dispersion agree on the sign, and span 0.19 eV, or 73% of r²SCAN+rVV10's value. RPBE, without dispersion, has the opposite sign to r²SCAN+rVV10.", "zero_point_term_to_add_eV": {"r²SCAN+rVV10": -0.04}}, {"quantity": "reverse barrier", "definition": "The energy of the saddle less that of the path's end.", "eV": {"r²SCAN+rVV10": 2.33, "HSE06-D3(BJ)": 2.34, "rev-vdW-DF2": 2.13, "RPBE": 2.07}, "agreement": "The slab's 3 methods with dispersion span 0.21 eV, or 9% of r²SCAN+rVV10's value.", "zero_point_term_to_add_eV": {"r²SCAN+rVV10": -0.07}}, {"quantity": "largest rise", "definition": "Each method's own largest rise from one state to a later one, between the reactants and the products, among the states that it calculated. In r²SCAN+rVV10 it's from the adsorbed complex to the saddle.", "eV": {"r²SCAN+rVV10": 0.12, "HSE06-D3(BJ)": 0.14, "rev-vdW-DF2": 0.02, "RPBE": 0.19}, "agreement": "The slab's 3 methods with dispersion span 0.12 eV, or 100% of r²SCAN+rVV10's value.", "zero_point_term_to_add_eV": {"r²SCAN+rVV10": -0.05}}, {"quantity": "adsorption energy", "definition": "The energy of the adsorbed complex less that of the reactants apart. It's negative where the gas binds, before it reacts. Only places near the reacting sites were searched.", "eV": {"r²SCAN+rVV10": -0.38, "HSE06-D3(BJ)": -0.58, "rev-vdW-DF2": -0.47, "RPBE": 0.1}, "agreement": "The slab's 3 methods with dispersion agree on the sign, and span 0.20 eV, or 53% of r²SCAN+rVV10's value. RPBE, without dispersion, has the opposite sign to r²SCAN+rVV10.", "zero_point_term_to_add_eV": {"r²SCAN+rVV10": 0.0}}, {"quantity": "reaction energy", "definition": "The energy of the path's end less that of the reactants apart. It's negative where the step releases energy. The product is the minimum in which this path ends, and may not be the lowest.", "eV": {"r²SCAN+rVV10": -2.59, "HSE06-D3(BJ)": -2.78, "rev-vdW-DF2": -2.57, "RPBE": -1.88}, "agreement": "The slab's 3 methods with dispersion agree on the sign, and span 0.21 eV, or 8% of r²SCAN+rVV10's value. RPBE, without dispersion, has the same sign as r²SCAN+rVV10.", "zero_point_term_to_add_eV": {"r²SCAN+rVV10": 0.02}}], "rate_constants": {"about": "log₁₀ of rates in s⁻¹ over one saddle at one site, by harmonic transition-state theory. Each takes its method's energies, and r²SCAN+rVV10's quantum vibrations of the atoms that the zero-point terms cover, with those under 50 cm⁻¹ raised to that. The spread is that of the methods with dispersion. It isn't the whole error, since tunnelling, other paths, anharmonic motion and the other atoms' entropy are left out. None is given where a barrier is too low for the theory, or from a molecule that the method binds by under 3kT. They haven't been checked against measurements, and aren't rates of growth or etching.", "tables": [{"of": "From the gas over the saddle. It's for a free site and an ideal gas at 1 Torr, and holds while adsorbed molecules mostly desorb again. None is given where they would mostly fill the site.", "rates": [{"celsius": 400, "log10_per_second": {"r²SCAN+rVV10": 3.5, "HSE06-D3(BJ)": null, "rev-vdW-DF2": null, "RPBE": 0.2}}, {"celsius": 600, "log10_per_second": {"r²SCAN+rVV10": 3.3, "HSE06-D3(BJ)": 4.3, "rev-vdW-DF2": 4.4, "RPBE": 0.7}, "spread_in_decades": 1.1}, {"celsius": 800, "log10_per_second": {"r²SCAN+rVV10": 3.1, "HSE06-D3(BJ)": 4.0, "rev-vdW-DF2": 4.0, "RPBE": 1.0}, "spread_in_decades": 0.9}, {"celsius": 1000, "log10_per_second": {"r²SCAN+rVV10": 3.1, "HSE06-D3(BJ)": 3.8, "rev-vdW-DF2": 3.8, "RPBE": 1.3}, "spread_in_decades": 0.7}]}, {"of": "From the adsorbed complex over the saddle. The molecule can desorb instead, so this doesn't rank gases by how readily they react.", "rates": [{"celsius": 400, "log10_per_second": {"r²SCAN+rVV10": 11.9, "HSE06-D3(BJ)": 11.8, "rev-vdW-DF2": null, "RPBE": null}}, {"celsius": 600, "log10_per_second": {"r²SCAN+rVV10": 12.0, "HSE06-D3(BJ)": 12.0, "rev-vdW-DF2": null, "RPBE": null}}, {"celsius": 800, "log10_per_second": {"r²SCAN+rVV10": 12.1, "HSE06-D3(BJ)": 12.1, "rev-vdW-DF2": null, "RPBE": null}}, {"celsius": 1000, "log10_per_second": {"r²SCAN+rVV10": 12.2, "HSE06-D3(BJ)": 12.2, "rev-vdW-DF2": null, "RPBE": null}}]}, {"of": "Backwards from the path's end over the saddle.", "rates": [{"celsius": 400, "log10_per_second": {"r²SCAN+rVV10": -3.5, "HSE06-D3(BJ)": -3.6, "rev-vdW-DF2": -2.0, "RPBE": -1.6}, "spread_in_decades": 1.6}, {"celsius": 600, "log10_per_second": {"r²SCAN+rVV10": 0.4, "HSE06-D3(BJ)": 0.4, "rev-vdW-DF2": 1.6, "RPBE": 1.9}, "spread_in_decades": 1.2}, {"celsius": 800, "log10_per_second": {"r²SCAN+rVV10": 2.9, "HSE06-D3(BJ)": 2.9, "rev-vdW-DF2": 3.8, "RPBE": 4.1}, "spread_in_decades": 0.9}, {"celsius": 1000, "log10_per_second": {"r²SCAN+rVV10": 4.6, "HSE06-D3(BJ)": 4.6, "rev-vdW-DF2": 5.4, "RPBE": 5.6}, "spread_in_decades": 0.8}]}]}, "notes": ["In the potential, 1 of the 10 paths that were found reached the product with no saddle."], "states": {"about": "All of these are r²SCAN+rVV10's, unless a key names another method. An atom's number is its place in the cell, and a bonded neighbour is any atom within about 1.3 times the sum of the covalent radii, which at a saddle can be a mere contact. Energies count from the surface before the step, with any arriving gas far away. An imaginary wavenumber is from DFT's curvature along a direction that the optimiser's model gave, so its size is a lower limit. Stiff vibrations are the harmonic ones above 1300 cm⁻¹, of the atoms around the reacting bonds alone. Bader's charges are left out where their basins were doubtful, and on a slab with covalent bonds between like atoms, where their signs can mislead. Löwdin's are on another scale, and are too positive by the electrons that their orbitals miss, as their mean shows. Atoms' moments are Hirshfeld's. A slab's gap and edges are those of the whole thin slab at its k-points, surface states and underside included, so they aren't the material's own. Those points omit Γ, so they can overstate even the slab's gap, and serve only to compare states. Where a molecule has no bound empty level, its LUMO is a state of its box. The dipole is the whole cell's, and is positive where its positive end is on top.", "in_order": [{"state": "the surface before the step", "is": "a minimum", "stiff_vibrations_per_cm": [2157, 2160], "bonded_neighbours_Å": {"Si11": "Si27 2.34, Si23 2.34, Si12 2.40", "Si15": "Si31 2.34, Si27 2.34, Si16 2.40"}, "loewdin_charges_e": {"Si11": 0.03, "Si15": 0.02, "mean of all atoms": 0.04}, "moments_muB": {"cell": 0.0, "Si15": -0.57, "Si11": 0.57}, "gap_eV": {"r²SCAN+rVV10": 1.24, "HSE06-D3(BJ)": 1.55}, "band_edges_from_the_vacuum_eV": {"r²SCAN+rVV10": {"highest_filled": -5.13, "lowest_empty": -3.89}, "HSE06-D3(BJ)": {"highest_filled": -5.3, "lowest_empty": -3.74}}, "dipole_e_Å": 0.19}, {"state": "the arriving gas", "is": "a molecule of SiH₂Cl₂", "lengths_Å": {"Si159–H162": 1.47}, "stiff_vibrations_per_cm": [2268, 2280], "bonded_neighbours_Å": {"Si159": "H162 1.47, H163 1.47, Cl160 2.04, Cl161 2.04", "H162": "Si159 1.47"}, "loewdin_charges_e": {"Si159": 0.97, "H162": -0.08, "mean of all atoms": 0.07}, "homo_lumo_gap_eV": {"r²SCAN+rVV10": 7.38, "HSE06-D3(BJ)": 8.03}}, {"state": "the adsorbed complex", "is": "a minimum off the path, the lowest that was found with the gas whole, which may lie at another site", "energy_eV": -0.38, "lengths_Å": {"Si159–H162": 1.48, "Si159–Si11": 3.46, "Si159–Si15": 3.54}, "stiff_vibrations_per_cm": [2158, 2160, 2221, 2244], "bonded_neighbours_Å": {"Si11": "Si27 2.34, Si23 2.34, Si12 2.40", "Si15": "Si27 2.34, Si31 2.34, Si16 2.40", "Si159": "H163 1.48, H162 1.48, Cl161 2.05, Cl160 2.05", "H162": "Si159 1.48"}, "loewdin_charges_e": {"Si11": 0.01, "Si15": 0.01, "Si159": 0.9, "H162": -0.09, "mean of all atoms": 0.04}, "moments_muB": {"cell": 0.0, "Si15": -0.47, "Si11": 0.46}, "gap_eV": {"r²SCAN+rVV10": 1.22, "HSE06-D3(BJ)": 1.54}, "dipole_e_Å": -0.03}, {"state": "the path's start", "is": "a minimum", "energy_eV": -0.34, "lengths_Å": {"Si159–Si11": 3.53, "H162–Si15": 2.8, "Si159–H162": 1.48}}, {"state": "the saddle", "is": "a saddle", "energy_eV": -0.26, "lengths_Å": {"Si159–Si11": 3.04, "H162–Si15": 2.16, "Si159–H162": 1.52}, "angles_deg": {"H162–Si159–Si11": 63, "Si159–H162–Si15": 152}, "imaginary_wavenumber_per_cm": 243, "stiff_vibrations_per_cm": [1831, 2148, 2160, 2244], "bonded_neighbours_Å": {"Si11": "Si27 2.33, Si23 2.37, Si12 2.40", "Si15": "Si27 2.32, Si31 2.35, Si16 2.39", "Si159": "H163 1.47, H162 1.52, Cl161 2.05, Cl160 2.07", "H162": "Si159 1.52"}, "loewdin_charges_e": {"Si11": -0.03, "Si15": 0.08, "Si159": 0.88, "H162": -0.1, "mean of all atoms": 0.04}, "moments_muB": {"cell": 0.0, "Si15": -0.27, "Si11": 0.24}, "gap_eV": {"r²SCAN+rVV10": 1.0, "HSE06-D3(BJ)": 1.26}, "dipole_e_Å": -0.08}, {"state": "the path's end", "is": "a minimum", "energy_eV": -2.59, "lengths_Å": {"Si159–Si11": 2.33, "H162–Si15": 1.49, "Si159–H162": 3.67}, "stiff_vibrations_per_cm": [2162, 2170, 2180, 2226], "bonded_neighbours_Å": {"Si11": "Si159 2.33, Si27 2.36, Si23 2.36, Si12 2.41", "Si15": "H162 1.49, Si31 2.35, Si27 2.36, Si16 2.41", "Si159": "H163 1.48, Cl160 2.06, Cl161 2.06, Si11 2.33", "H162": "Si15 1.49"}, "loewdin_charges_e": {"Si11": -0.02, "Si15": 0.15, "Si159": 0.8, "H162": -0.04, "mean of all atoms": 0.04}, "gap_eV": {"r²SCAN+rVV10": 1.97, "HSE06-D3(BJ)": 2.43}, "dipole_e_Å": 0.07}]}, "structures": {"about": "Positions in Å of the reacting groups and the atoms that hold them, with the vacuum along +z. The slab is periodic in its plane, so two bonded atoms may be printed a cell apart. The minima and saddles are r²SCAN+rVV10's.", "the path's start": "Si11 8.43 7.68 14.92; Si12 10.83 7.68 14.98; Si15 8.43 11.54 14.92; Si16 10.83 11.54 14.98; Si23 7.79 5.75 13.76; Si27 7.77 9.61 13.78; Si31 7.79 13.47 13.75; Si159 7.88 9.32 18.00; Cl160 8.13 10.62 19.56; Cl161 5.99 9.54 17.24; H162 8.86 9.68 16.96; H163 8.03 7.94 18.51", "the saddle": "Si11 8.42 7.74 14.99; Si12 10.82 7.69 14.98; Si15 8.46 11.48 14.86; Si16 10.85 11.53 14.96; Si23 7.79 5.79 13.81; Si27 7.77 9.58 13.72; Si31 7.78 13.46 13.79; Si159 7.89 9.23 17.59; Cl160 8.20 10.59 19.11; Cl161 5.87 9.20 17.21; H162 8.53 10.01 16.45; H163 8.34 7.96 18.17", "the path's end": "Si11 8.44 7.70 14.97; Si12 10.85 7.68 14.97; Si15 8.41 11.54 14.99; Si16 10.82 11.54 14.99; Si23 7.79 5.76 13.78; Si27 7.81 9.63 13.76; Si31 7.80 13.45 13.76; Si159 7.71 7.98 17.16; Cl160 9.12 9.08 18.18; Cl161 5.96 9.07 17.15; H162 7.87 11.56 16.38; H163 7.45 6.77 17.96"}, "notes_on_the_results": {"doubts": ["One of the potential's lowest adsorbed complexes reacted as DFT relaxed it, by this step or another, so there may be a way with no barrier, or a deeper well before the saddle."]}, "run_times": ["relaxations with the learned potential PET-MAD and D3(BJ) (158 atoms): 51 s on 8 vCPUs (AMD EPYC).", "r²SCAN+rVV10 relaxation in our DFT code, with the learned potential PET-MAD choosing the steps, 8 runs (158 to 163 atoms): 43 to 1,078 s each on 16 vCPUs (AMD EPYC, Intel Xeon).", "r²SCAN+rVV10 single point in our DFT code, with a search for lower electronic states, 11 runs (158 to 163 atoms): 173 to 352 s each on 16 vCPUs (AMD EPYC).", "search for the step's paths with the learned potential PET-MAD and D3(BJ) (163 atoms): 3,778 s on 16 vCPUs (AMD EPYC).", "r²SCAN+rVV10 relaxation of a molecule in our DFT code, with the learned potential PET-MAD choosing the steps (5 atoms): 17 s on 8 vCPUs (AMD EPYC).", "r²SCAN+rVV10 single point of a molecule in our DFT code, with a search for lower electronic states (5 atoms): 21 s on 8 vCPUs (AMD EPYC).", "r²SCAN+rVV10 search for saddles and their ends in our DFT code, with the learned potential PET-MAD choosing the steps (163 atoms): 1,570 s on 16 vCPUs (AMD EPYC).", "rev-vdW-DF2 single point of a molecule in our DFT code, with a search for lower electronic states (5 atoms): 11 s on 8 vCPUs (AMD EPYC).", "RPBE single point of a molecule in our DFT code, with a search for lower electronic states (5 atoms): 7 s on 8 vCPUs (AMD EPYC).", "HSE06-D3(BJ) single point of a molecule in our DFT code, with a search for lower electronic states (5 atoms): 16 s on 8 vCPUs (AMD EPYC).", "rev-vdW-DF2 single point in our DFT code, with a search for lower electronic states (158 atoms): 150 s on 16 vCPUs (AMD EPYC).", "RPBE single point in our DFT code, with a search for lower electronic states (158 atoms): 111 s on 16 vCPUs (AMD EPYC).", "HSE06-D3(BJ) single point in our DFT code, with a search for lower electronic states (158 atoms): 21 s on one H200.", "rev-vdW-DF2 single points on 3 structures in our DFT code, with a search for lower electronic states (163 atoms): 639 s on 16 vCPUs (AMD EPYC).", "RPBE single points on 3 structures in our DFT code, with a search for lower electronic states (163 atoms): 349 s on 16 vCPUs (AMD EPYC).", "HSE06-D3(BJ) single points on 3 structures in our DFT code, with a search for lower electronic states (163 atoms): 74 s on one H200.", "r²SCAN+rVV10 force constants by finite differences in our DFT code, 4 runs (158 to 163 atoms): 1,384 to 6,023 s each on 16 vCPUs (AMD EPYC).", "r²SCAN+rVV10 force constants by finite differences in our DFT code (5 atoms): 58 s on 8 vCPUs (AMD EPYC)."]}